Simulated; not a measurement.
{"fragment": "CO", "formula": "CO", "covered_by": "F*, 12 in the cell, or 10.7 a nm²", "face": "Mo(110)", "about": "Part of a network of reactions for the thermal atomic layer deposition of Mo on itself. The slab was cut from the crystal at rev-vdW-DF2's lattice (a = 3.149 Å), and is 6.7 Å thick, with its lowest 50% of atoms held. In rev-vdW-DF2's tests of this slab with Cl, CO and an adatom, a finer k-mesh than the energies' moved an energy of adsorption by up to 0.03 eV (1.5%), a wider cell (where the site was the same) by 0.02 eV (0.8%), and more held layers by 0.02 eV (0.9%), where the percentages are of those energies' mean size. ", "method": "Plane-wave PAW DFT in our DFT code. rev-vdW-DF2 made the structures and vibrations, from starts that learned potentials proposed, and r²SCAN+rVV10, optB88-vdW and RPBE are single points on those structures. optB88-vdW is close kin to rev-vdW-DF2, so their agreement shows little. RPBE has no dispersion, so it binds large fragments too weakly, to the slab and to each other. A star marks what is adsorbed. Energies are electronic, with no zero-point energy unless they say so. PET-MAD ran with D3 dispersion. The slab is Mo64, with its lowest 32 atoms held, in a cell of 1.12 nm² by 22.5 Å, with a dipole correction. Its k-mesh is 2×2 shifted for structures and 3×3 for energies, which are extrapolated from a Gaussian smearing of 0.2 eV. Each energy had a search for lower electronic states. rev-vdW-DF2's also tested for a magnet, and the other methods have spin only where it found one. In a bond or a structure the slab's atoms are marked (s) and the layer's (l), and z is from the slab's highest atom under the layer alone. Atoms count as bonded within 1.22 times the sum of their covalent radii plus 0.1 Å, and hollows of different stacking aren't told apart. Wavenumbers are with the slab held still, so by the reduced mass the stretch of a bond to one of its atoms is too low, by up to about half where that atom is much the lighter. The layer is held still too, so the stretch of a heavy atom's bond to one of its light atoms can be several times too low. The layer's copies are spectators, and whatever the equation names is added to them. Every structure has that same count, which stay whole on the slab but are arranged anew, and its energy is taken against the layer alone, as its own search arranged it, which needn't be the lowest way. What is added can squeeze the spectators into the rest of a small cell, which can cost more than on a wide face at this coverage. Only a metal atom that is added, bare or in a complex, may bond to spectators, and not if one of its ligands is their like. Any other bond to one counts as another species, and so as another step. Whether such a layer would form, or last at a process's temperature, isn't tested here.", "the_layer_alone_in_rev-vdW-DF2": {"copies_by_their_bonds": {"F to 3 Mo": 8, "F to 2 Mo": 4}}, "known_errors": ["Against 9 binding energies of H, O and small molecules on Ru, Rh and Ir, derived from measurements, the mean absolute error was 0.33 eV (29% of the mean size) in rev-vdW-DF2, 0.49 (43%) in r²SCAN+rVV10, 0.33 (29%) in optB88-vdW and 0.29 (25%) in RPBE. In rev-vdW-DF2, all of them were too strong. RPBE's error is mostly that of NH₃ and two alkanes, which it binds too weakly or not at all. In rev-vdW-DF2, 7 differences between them of over 0.2 eV (0.61 on average) were 25% off, and 100% had the right sign. So rev-vdW-DF2 missed our pass mark (0.2 eV and 25%, with differences under 50% off and 85% right in sign). Trends between faces are barely tested. No measured case had a halogen, a precursor or a large ligand, or was on Mo or a compound.", "That check is of clean faces. Among spectators only two values were checked, water's binding among O on Ru and CO's barrier to burning among O on Rh (with 0.44 of a layer, against the measured 0.5), and the mean absolute error was 0.18 eV (20% of the mean size) in rev-vdW-DF2, 0.33 (37%) in r²SCAN+rVV10, 0.18 (21%) in optB88-vdW and 0.27 (30%) in RPBE. These are too few for a pass.", "A lower arrangement may exist. A fragment that is no step's reactant has seldom had such a start.", "Of 161 random states and tops on covered faces, a search twice as long from another seed found one lower by over 0.1 eV for 29 (18%), by 1.12 eV at most, and only a higher one for 25. It found one for 1 of the 2 that had none.", "In 14 random cases with no spin in the narrower cells, VASP's r²SCAN+rVV10 gave the saddles' heights over their two ends within 0.008 eV of this program's on average (1.0% of their mean size), and 0.04 eV at worst."], "search": "The learned potential PET-MAD relaxed 72 starts, and then 32 changes to the lowest. Another learned potential relaxed the lowest again. DFT relaxed 5 of the proposed structures.", "reaction": "CO(g) → CO*", "its_energy_eV": {"covered": {"rev-vdW-DF2": -1.54, "r²SCAN+rVV10": -1.69, "optB88-vdW": -1.5, "RPBE": -1.13, "range": "0.56 eV, 38% of their mean size (0.19 eV without RPBE)", "signs": "agree"}, "clean": {"rev-vdW-DF2": -1.97, "r²SCAN+rVV10": -2.17, "optB88-vdW": -1.91, "RPBE": -1.45}}, "rise_from_the_clean_face_eV": {"rev-vdW-DF2": 0.43, "r²SCAN+rVV10": 0.47, "optB88-vdW": 0.41, "RPBE": 0.32, "range": "0.15 eV, 37% of their mean size (0.06 eV without RPBE)", "signs": "agree"}, "in_rev-vdW-DF2": {"bonded": "C to 1 Mo", "bonded_on_the_clean_face": "C to 2 Mo; O to 1 Mo", "bonds_to_the_slab_Å": {"C1–Mo(s)": [2.03]}, "own_bonds_Å": {"C1–O2": 1.16}, "bader_charge_e": -0.33, "bader_charges_e": {"C1": 0.73, "O2": -1.07}, "work_function_eV": {"the_layer_alone": 5.59, "with_it": 5.87}, "wavenumbers_cm-1": "41 53 362 386 387 1946", "to_the_nearest_spectators_Å": ["C1–F(l) 3.15", "C1–F(l) 3.19", "C1–F(l) 3.34"], "structure_Å": "C1 0.00 0.00 1.90; O2 0.20 -0.03 3.04; Mo(s) -0.36 0.06 -0.10; F(l) 1.75 -2.60 1.61; F(l) 2.55 1.84 1.35; F(l) -0.99 -3.15 1.39"}, "run_times": ["a search for a fragment's layers with the learned potential PET-MAD (90 atoms): 5,253 s on 16 vCPUs (AMD EPYC).", "anneals by molecular dynamics, and relaxations with a learned potential, and not DFT (76 atoms): 202 s on one shared H100.", "relaxations with a learned potential, and not DFT, 2 runs (76 to 78 atoms): 2 to 4 s each on one shared H100.", "rev-vdW-DF2 relaxation of a slab in our DFT code, 10 runs (76 to 78 atoms): 44 to 332 s each on 16 vCPUs (AMD EPYC, Intel Xeon).", "rev-vdW-DF2 single point on a slab in our DFT code, with a search for lower electronic states, 3 runs (76 to 78 atoms): 23 to 282 s each on 16 vCPUs (AMD EPYC).", "a search for a fragment's poses with the learned potential PET-MAD (66 atoms): 71 s on 16 vCPUs (AMD EPYC).", "a search for a fragment's poses among spectators with the learned potential PET-MAD (78 atoms): 277 s on 16 vCPUs (Intel Xeon).", "r²SCAN+rVV10 single point on a slab in our DFT code, with a search for lower electronic states, 2 runs (76 to 78 atoms): 183 to 278 s each on 16 vCPUs (Intel Xeon).", "optB88-vdW single point on a slab in our DFT code, with a search for lower electronic states, 2 runs (76 to 78 atoms): 45 to 60 s each on 16 vCPUs (AMD EPYC).", "RPBE single point on a slab in our DFT code, with a search for lower electronic states, 2 runs (76 to 78 atoms): 31 to 166 s each on 16 vCPUs (AMD EPYC, Intel Xeon).", "rev-vdW-DF2 force constants of an adsorbate by finite differences in our DFT code (78 atoms): 244 s on 16 vCPUs (Intel Xeon)."]}